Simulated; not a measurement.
{"formula": "La2AgIn3", "space_group": "Cm", "property": "magnetic moments under pressure", "method": {"name": "r²SCAN, from cells of slightly less and more volume with the shape and atoms relaxed, at 0 K", "program": "dft", "known_error": "In our tests of r²SCAN on three strongly magnetic metals, the net moment's fall with pressure was within 12% of the measured one in two of them, but three times too small in YFe₂, and in 29 crystals whose d ln m/d ln V was 1 or more, another meta-GGA found no magnetic order in half, and typically differed by a factor of two in the rest."}, "caution": "The crystal's structure or ground state is in some doubt; see the notes after the results.", "values": {"log_moment_slope_with_log_volume": 0.81, "hydrostatic_bulk_modulus_GPa": 58.4}, "structure": {"cell": {"a": 11.465, "b": 4.96, "c": 7.9, "beta": 132.88}, "sites": [["La", "2a", 0, 0, 0], ["La", "2a", 0.0644, 0, 0.5686], ["Ag", "2a", 0.3602, 0, 0.5561], ["In", "2a", 0.3687, 0, 0.174], ["In", "2a", 0.6844, 0, 0.9737], ["In", "2a", 0.7004, 0, 0.4032]], "relaxed_in": "r²SCAN", "starting_structure": "a guess, made by putting other elements into another crystal's structure, and relaxing or resizing it with learned potentials"}, "ground_state": {"method": "r²SCAN", "program": "dft", "energy_above_hull_meV_per_atom": 19, "magnetic_order": "ferromagnetic", "kind_of_order_is_decided_in_this_method": false}, "notes_on_the_results": {"notes": ["With 2% less and more volume (steps of 0.02 in ln V), and the shape and atoms relaxed, in the same magnetic order, the pressure changes by +1.22 and −1.11 GPa, which is a bulk modulus of 58.4 GPa. Each 1% of volume changes a by 0.37%, b by 0.28% and c by 0.42%, and the angles too.", "The integral of the spin density's size, which is 0.08 μB per atom, changes by −1.65% when squeezed and by +1.60% when stretched, so d ln m/d ln V is 0.81. The net moment changes by −0.008 and +0.008 μB per formula unit.", "The remaining notes are on the crystal's structure and ground state.", "The crystal lies 19 meV per atom above another structure of this formula, one from our own calculations in space group P3m1.", "The magnetic order is undecided, since the lowest states are too close to rank with confidence. DFT often gives a metal weak moments that the real one lacks, so this one's may not be real."]}, "run_times": {"this_property": ["r²SCAN relaxation in a fixed cell, 7 runs (6 atoms, 560 k-points, spin-polarised): from 44 s (1 step) to 1.9 min (4 steps) on 16 vCPUs (AMD EPYC), summing to 8.6 min."]}}